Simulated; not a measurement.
{"formula": "ScSe5", "space_group": "Cmcm", "property": "surface energy and work function", "of": {"face": "(0 2 1)", "termination": "Se, with Se at 1.17 Å, Sc at 2.13 Å, Se at 2.30 Å and Se at 3.91 Å beneath it as cut"}, "method": {"name": "r²SCAN+rVV10 on a slab", "program": "dft", "known_error": "In our r²SCAN tests, work functions were 0.2 eV too low on average and up to 0.7 (37 faces of 16 crystals), and five elements' mean surface energies within 21% of measurement; compounds' are untested."}, "notes": ["The surface stress is rough: in our test on one face of a metal, it went from 0.8 to 1.9 N/m with the mesh and the thickness.", "Layers, chains or molecules can stay where the learned potential left them, with forces under the limit, so the outer atoms' moves are unsure.", "The cut isn't flat, but goes round some atoms.", "The cut breaks 4.0 Se–Se (2.53 Å) bonds per nm², for the two new faces together.", "The slab is bare and stoichiometric. A learned potential (PET-OMat) chose its cut and starting positions, from which r²SCAN+rVV10 relaxed it. A reconstruction may have been missed, and no other thickness was tried."], "values": {"surface_energy_J_per_m2": 0.36, "work_function_eV": 5.15, "tensile_surface_stress_averaged_over_directions_N_per_m": -0.7, "outer_atoms_move_out_from_slab_middle_A": {"Se": 0.1}}, "structure": {"cell": {"a": 3.52, "b": 14.296, "c": 12.259}, "sites": [["Sc", "4c", 0, 0.1765, 0.25], ["Se", "4c", 0, 0.82, 0.25], ["Se", "8f", 0, 0.2835, 0.0632], ["Se", "8f", 0, 0.449, 0.6554]], "relaxed_in": "r²SCAN+rVV10", "starting_structure": "a calculated one from the Alexandria database", "slab": {"atoms": 24, "thickness_A": 12.4, "surface_cell": {"a": 3.52, "b": 14.3, "gamma": 82.9}}}, "ground_state": {"method": "r²SCAN+rVV10", "program": "dft", "energy_above_hull_meV_per_atom": 128, "magnetic_order": "none"}, "notes_on_the_results": {"notes": ["Another cut of this face gives 0.33 J/m²."]}, "run_times": {"this_property": ["The learned potential PET-OMat, first guess at the structure, which DFT may not use (12 atoms): 11 s on 4 vCPUs (AMD EPYC).", "The learned potential PET-OMat, screening and relaxations of candidate slabs, 3 runs (at most 112 atoms): from 34 s (1 face) to 9.3 min (14 faces) on 16 vCPUs, summing to 12 min.", "r²SCAN+rVV10 relaxation in a fixed cell, 4 runs (24 atoms, cell with vacuum): from 25 s (33 k-points, 6 steps) to 2.3 min (55 k-points, 14 steps) on 16 vCPUs (AMD EPYC), summing to 6.2 min.", "r²SCAN+rVV10 single point, 7 runs: from 21 s (24 atoms, 80 k-points, cell with vacuum) to 53 s (24 atoms, 64 k-points, cell with vacuum) on 16 vCPUs (AMD EPYC), summing to 4.7 min.", "Together these used 6.1 vCPU-hours.", "These runs were for 4 cuts of its faces together."]}}